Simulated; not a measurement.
{"formula": "Hf2CoRhBi2", "space_group": "Pm", "property": "electric field gradients and quadrupole couplings", "method": {"name": "r²SCAN", "program": "dft", "known_error": "In our tests on 74 crystals, 83 quadrupole couplings of various elements lay typically 10% from the measured ones, and within 25% four times in five, though small ones can be far off."}, "notes": ["The gradients are for atoms at rest. Vzz is the tensor's principal value of largest size. A coupling is the size of eQVzz/h, for the isotope's tabulated quadrupole moment Q (Stone, IAEA, INDC(NDS)-0833, 2021, and for Bi arXiv:2503.19488). A site's number counts its element's sites in the structure's order. The gradients are calculated with harder PAW data than usual, which can change the gradients at elements other than Bi by about a tenth.", "Spin–orbit coupling is left out, which can move the gradients at and beside Hf and Bi. In our tests it moved some heavy elements' by next to nothing, and Bi's in Bi₂Se₃ by over half.", "The remaining notes are on the crystal's structure and ground state.", "r²SCAN puts the magnetic metals Cr, Fe and Co too low in energy beside many of their compounds, so one that has been made can seem unstable, most of all where that element is among its competing phases."], "caution": "Some of these results are doubtful; see the notes after them.", "structure": {"cell": {"a": 7.685, "b": 4.428, "c": 14.708, "beta": 99.89}, "sites": [["Hf", "1a", 0, 0, 0], ["Hf", "1a", 0.2451, 0, 0.7515], ["Hf", "1a", 0.4939, 0, 0.502], ["Hf", "1a", 0.7467, 0, 0.2444], ["Hf", "1b", 0.0018, 0.5, 0.5026], ["Hf", "1b", 0.2457, 0.5, 0.2448], ["Hf", "1b", 0.4994, 0.5, 0.0019], ["Hf", "1b", 0.7544, 0.5, 0.7537], ["Co", "1a", 0.1856, 0, 0.5647], ["Co", "1a", 0.6864, 0, 0.0623], ["Co", "1a", 0.9392, 0, 0.815], ["Co", "1b", 0.186, 0.5, 0.0614], ["Rh", "1a", 0.4325, 0, 0.3091], ["Rh", "1b", 0.4361, 0.5, 0.8144], ["Rh", "1b", 0.686, 0.5, 0.5655], ["Rh", "1b", 0.9357, 0.5, 0.3093], ["Bi", "1a", 0.1235, 0, 0.3798], ["Bi", "1a", 0.3711, 0, 0.1188], ["Bi", "1a", 0.6333, 0, 0.8787], ["Bi", "1a", 0.882, 0, 0.6299], ["Bi", "1b", 0.1183, 0.5, 0.8779], ["Bi", "1b", 0.3651, 0.5, 0.6247], ["Bi", "1b", 0.6234, 0.5, 0.3753], ["Bi", "1b", 0.8723, 0.5, 0.1187]], "relaxed_in": "r²SCAN", "starting_structure": "a calculated one from the Open Quantum Materials Database"}, "values": {"sites": {"Hf1": {"Vzz_1e21_V_per_m2": 0.67, "asymmetry": 0.8, "isotope": "177Hf", "quadrupole_coupling_size_MHz": 54.4, "highest_NQR_line_MHz": 10.9}, "Hf2": {"Vzz_1e21_V_per_m2": 1.86, "asymmetry": 0.3, "isotope": "177Hf", "quadrupole_coupling_size_MHz": 152, "highest_NQR_line_MHz": 32.2}, "Hf3": {"Vzz_1e21_V_per_m2": -0.93, "asymmetry": 0.72, "isotope": "177Hf", "quadrupole_coupling_size_MHz": 76.0, "highest_NQR_line_MHz": 15.4}, "Hf4": {"Vzz_1e21_V_per_m2": 0.7, "asymmetry": 0.55, "isotope": "177Hf", "quadrupole_coupling_size_MHz": 57.1, "highest_NQR_line_MHz": 11.8}, "Hf5": {"Vzz_1e21_V_per_m2": 1.09, "asymmetry": 0.83, "isotope": "177Hf", "quadrupole_coupling_size_MHz": 88.5, "highest_NQR_line_MHz": 17.6}, "Hf6": {"Vzz_1e21_V_per_m2": 1.11, "asymmetry": 0.63, "isotope": "177Hf", "quadrupole_coupling_size_MHz": 90.1, "highest_NQR_line_MHz": 18.5}, "Hf7": {"Vzz_1e21_V_per_m2": -1.29, "asymmetry": 0.53, "isotope": "177Hf", "quadrupole_coupling_size_MHz": 105, "highest_NQR_line_MHz": 21.8}, "Hf8": {"Vzz_1e21_V_per_m2": -1.68, "asymmetry": 0.19, "isotope": "177Hf", "quadrupole_coupling_size_MHz": 137, "highest_NQR_line_MHz": 29.2}, "Co1": {"Vzz_1e21_V_per_m2": -0.26, "asymmetry": 1.0, "isotope": "59Co", "quadrupole_coupling_size_MHz": 2.62, "highest_NQR_line_MHz": 0.502}, "Co2": {"Vzz_1e21_V_per_m2": -1.13, "asymmetry": 0.2, "isotope": "59Co", "quadrupole_coupling_size_MHz": 11.5, "highest_NQR_line_MHz": 2.46}, "Co3": {"Vzz_1e21_V_per_m2": -0.27, "asymmetry": 0.97, "isotope": "59Co", "quadrupole_coupling_size_MHz": 2.76, "highest_NQR_line_MHz": 0.531}, "Co4": {"Vzz_1e21_V_per_m2": -1.07, "asymmetry": 0.06, "isotope": "59Co", "quadrupole_coupling_size_MHz": 10.9, "highest_NQR_line_MHz": 2.34}, "Rh1": {"Vzz_1e21_V_per_m2": 1.25, "asymmetry": 0.38}, "Rh2": {"Vzz_1e21_V_per_m2": 0.22, "asymmetry": 0.94}, "Rh3": {"Vzz_1e21_V_per_m2": -0.085, "asymmetry": 0.05}, "Rh4": {"Vzz_1e21_V_per_m2": 1.1, "asymmetry": 0.38}, "Bi1": {"Vzz_1e21_V_per_m2": 4.97, "asymmetry": 0.06, "Vzz_axis": "towards a neighbouring Co", "isotope": "209Bi", "quadrupole_coupling_size_MHz": 50.7, "highest_NQR_line_MHz": 8.44}, "Bi2": {"Vzz_1e21_V_per_m2": -2.91, "asymmetry": 0.61, "Vzz_axis": "towards a neighbouring Rh", "isotope": "209Bi", "quadrupole_coupling_size_MHz": 29.6, "highest_NQR_line_MHz": 4.79}, "Bi3": {"Vzz_1e21_V_per_m2": 2.35, "asymmetry": 0.58, "Vzz_axis": "along a", "isotope": "209Bi", "quadrupole_coupling_size_MHz": 24.0, "highest_NQR_line_MHz": 3.88}, "Bi4": {"Vzz_1e21_V_per_m2": 2.4, "asymmetry": 0.42, "Vzz_axis": "along c (towards a neighbouring Co)", "isotope": "209Bi", "quadrupole_coupling_size_MHz": 24.5, "highest_NQR_line_MHz": 4.03}, "Bi5": {"Vzz_1e21_V_per_m2": -3.09, "asymmetry": 0.8, "Vzz_axis": "along c (towards a neighbouring Co)", "isotope": "209Bi", "quadrupole_coupling_size_MHz": 31.6, "highest_NQR_line_MHz": 4.97}, "Bi6": {"Vzz_1e21_V_per_m2": -2.83, "asymmetry": 0.24, "Vzz_axis": "at 84° to its shortest bond (to Co)", "isotope": "209Bi", "quadrupole_coupling_size_MHz": 28.9, "highest_NQR_line_MHz": 4.79}, "Bi7": {"Vzz_1e21_V_per_m2": 3.6, "asymmetry": 0.19, "Vzz_axis": "towards a neighbouring Rh", "isotope": "209Bi", "quadrupole_coupling_size_MHz": 36.7, "highest_NQR_line_MHz": 6.1}, "Bi8": {"Vzz_1e21_V_per_m2": -1.3, "asymmetry": 0.47, "Vzz_axis": "towards a neighbouring Rh", "isotope": "209Bi", "quadrupole_coupling_size_MHz": 13.2, "highest_NQR_line_MHz": 2.16}}}, "ground_state": {"method": "r²SCAN", "program": "dft", "energy_above_hull_meV_per_atom": 10, "magnetic_order": "none"}, "notes_on_the_results": {"notes": ["By Löwdin's projections, Bi1's p orbital along the axis of Vzz holds 1.20 electrons, and the two across it 1.22 each on average; Bi5's p orbital along the axis of Vzz holds 1.23 electrons, and the two across it 1.22 each on average; Bi7's p orbital along the axis of Vzz holds 1.20 electrons, and the two across it 1.21 each on average. These counts move charge from anions to cations, so they compare only between sites with like neighbours, and to about 0.03 electron. In our tests an imbalance of under 0.2 electron followed the gradient poorly.", "Where the asymmetry is near 1, Vzz's sign and axis say little.", "The remaining notes are on the crystal's structure and ground state.", "The ground state's band edges weren't searched for again with spin–orbit coupling, so its gap with that may be too wide.", "Spin–orbit coupling narrows the gap in r²SCAN little, if at all. In our tests on such compounds of Pb, Bi or Po, that gap was typically 20 to 30% narrower than HSE06's, which may itself be too wide."]}, "run_times": {"this_property": ["r²SCAN single point with electric field gradients (24 atoms, 84 k-points, 800 eV cutoff): 4.2 min on 16 vCPUs (AMD EPYC).", "r²SCAN single point (24 atoms, 84 k-points): 82 s on 16 vCPUs (AMD EPYC).", "Together these used 89 vCPU-minutes."]}}